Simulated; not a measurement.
{"formula": "RbGaZrBr6", "space_group": "P-31c", "property": "spin–orbit splittings at the band edges", "method": {"name": "r²SCAN with spin–orbit coupling", "program": "dft", "known_error": "In our tests on 11 semiconductors with no atom heavier than tellurium, r²SCAN's split-off energies were typically 5% under the measured ones (in Carrier and Wei, arXiv:cond-mat/0403409), while its gaps are usually too narrow, and its spin splittings have had only one test against measurement (Sakano et al., arXiv:1205.3005)."}, "notes": ["The bands, and so the gap, were made self-consistent with spin–orbit coupling, with no atom moved.", "The crystal has an inversion, which with time reversal keeps every level twofold, so no band's spins are split.", "Coordinates of k are in the reciprocal axes of the conventional cell.", "The remaining notes are on the crystal's structure and ground state.", "The gap of a halide in r²SCAN+rVV10 is typically 25 to 35% too narrow, by our tests."], "structure": {"cell": {"a": 7.534, "c": 13.378}, "sites": [["Rb", "2b", 0, 0, 0], ["Ga", "2c", "1/3", "2/3", 0.25], ["Zr", "2d", "2/3", "1/3", 0.25], ["Br", "12i", 0.039, 0.3915, 0.6359]], "relaxed_in": "r²SCAN+rVV10", "starting_structure": "a calculated one from the Alexandria database"}, "values": {"r²SCAN_gap_without_the_coupling_eV": 2.36, "r²SCAN_gap_with_the_coupling_eV": 2.28, "valence_top_at": "H", "conduction_bottom_at": "near k = (0.33, −0.17, 0.17)", "valence_spin_splitting_meV": 0, "valence_spin_splitting_coefficient_α_eV_Å": 0, "conduction_spin_splitting_meV": 0, "conduction_spin_splitting_coefficient_α_eV_Å": 0}, "ground_state": {"method": "r²SCAN+rVV10", "program": "dft", "energy_above_hull_meV_per_atom": 70, "magnetic_order": "none"}, "notes_on_the_results": {"notes": ["Without the coupling, neither edge is a threefold level that lies clear of the other bands, so no split-off energy is given."]}, "run_times": {"this_property": ["r²SCAN single point, 2 runs (18 atoms): 15 s (18 k-points) and 21 s (75 k-points) on 4 vCPUs (Intel Xeon).", "r²SCAN single point with band energies, 2 runs (18 atoms, 18 k-points): 5 s (bands at 23 k-points) and 10 s (bands at 30 k-points) on 16 vCPUs.", "r²SCAN single point with band energies (18 atoms, 18 k-points, bands at 12 k-points): 21 s on 4 vCPUs (Intel Xeon).", "r²SCAN+SOC single point with band energies (18 atoms, 18 k-points, with a search for the band edges over many further k-points): 10 s on 16 vCPUs (AMD EPYC).", "Together these used 10 vCPU-minutes."]}}